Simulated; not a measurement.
{"series": "Core levels of the products of the adsorption of TiBr4 on the metals, nitrides and oxides that meet in selective deposition", "what_changes": "the surface", "about": "These values are gathered from the members' own records, and the series may have further members that aren't given here. A pair of members is compared in the methods that have both. The methods disagree on it if two put it in opposite orders, each by more than any stated margin, and it's otherwise too close to tell if one is within that margin. Signs are counted likewise. A percentage is null where the mean size is within the margin. Agreement between methods doesn't show that they're right.", "quantities": [{"quantity": "Ti 2p3/2 binding energy from the Fermi level, in eV", "methods_and_checks": ["Plane-wave PAW DFT in VASP 6.6.1, as the difference of total energies with and without a core hole, corrected on a surface for the hole's periodic images. Each functional takes the same structure, which r²SCAN+rVV10 in our DFT code relaxed, mostly from a learned potential's proposal. Each element's binding energies are tied to one measured line, so the functionals' agreement on their size shows little, and it's their changes between members that test them. The runs have a frozen core, and on our test molecules r²SCAN's 2p shifts of Al, Si, P and S were on average 6 to 7% larger than all-electron PySCF's, by up to 0.6 eV, and some metals' were off by as large a share or more. A small shift whose initial- and final-state parts nearly cancel can be off by a larger one. A member with unlike atoms of an element gives the sort that its note names. Unless the quantity names an element, that atom can be of another element from one member to the next, as the one that binds comes first. Outside metals each face has its own zero, its vacuum level, so a change of binding energy between faces includes that of their potentials, and spectra wouldn't show it as it stands. Members can differ in their site and coverage, and their own records have the known errors."], "members": [{"member": "Ru(0001), with a quarter layer of O in hcp hollows (2×2)", "note": "2p3/2 of Ti in Br3Ti, bonded to 3 Br, and to O and 2 Ru of the surface; its own record has a doubt; its sort is unchecked against measurements. The runs have no spin, and for such a Ti cases with and without spin compare poorly.", "RPBE": 455.05, "PBEsol": 455.01}, {"member": "bare Mo(110)", "note": "2p3/2 of Ti in Br4Ti, bonded to 4 Br, and to 4 Mo of the surface; its own record has a doubt; its sort is unchecked against measurements. The runs have no spin, and for such a Ti cases with and without spin compare poorly.", "RPBE": 454.18, "PBEsol": 454.18}, {"member": "bare W(110)", "note": "2p3/2 of Ti in Br2Ti, bonded to 2 Br, and to 4 W of the surface; its own record has a doubt; its sort is unchecked against measurements. The runs have no spin, and for such a Ti cases with and without spin compare poorly.", "RPBE": 454.15, "PBEsol": 454.15}]}, {"quantity": "shift from free TiBr4's Ti bonded to 4 Br, in eV", "methods_and_checks": ["Plane-wave PAW DFT in VASP 6.6.1, as the difference of total energies with and without a core hole, corrected on a surface for the hole's periodic images. Each functional takes the same structure, which r²SCAN+rVV10 in our DFT code relaxed, mostly from a learned potential's proposal. Each element's binding energies are tied to one measured line, so the functionals' agreement on their size shows little, and it's their changes between members that test them. The runs have a frozen core, and on our test molecules r²SCAN's 2p shifts of Al, Si, P and S were on average 6 to 7% larger than all-electron PySCF's, by up to 0.6 eV, and some metals' were off by as large a share or more. A small shift whose initial- and final-state parts nearly cancel can be off by a larger one. A member with unlike atoms of an element gives the sort that its note names. Unless the quantity names an element, that atom can be of another element from one member to the next, as the one that binds comes first. Outside metals each face has its own zero, its vacuum level, so a change of binding energy between faces includes that of their potentials, and spectra wouldn't show it as it stands. Members can differ in their site and coverage, and their own records have the known errors."], "members": [{"member": "Ru(0001), with a quarter layer of O in hcp hollows (2×2)", "note": "2p3/2 of Ti in Br3Ti, bonded to 3 Br, and to O and 2 Ru of the surface; counted from free TiBr4's Ti bonded to 4 Br; its own record has a doubt; its sort is unchecked against measurements. The runs have no spin, and for such a Ti cases with and without spin compare poorly.", "RPBE": -3.67, "PBEsol": -3.45}, {"member": "bare Mo(110)", "note": "2p3/2 of Ti in Br4Ti, bonded to 4 Br, and to 4 Mo of the surface; counted from free TiBr4's Ti bonded to 4 Br; its own record has a doubt; its sort is unchecked against measurements. The runs have no spin, and for such a Ti cases with and without spin compare poorly.", "RPBE": -5.12, "PBEsol": -4.84}, {"member": "bare W(110)", "note": "2p3/2 of Ti in Br2Ti, bonded to 2 Br, and to 4 W of the surface; counted from free TiBr4's Ti bonded to 4 Br; its own record has a doubt; its sort is unchecked against measurements. The runs have no spin, and for such a Ti cases with and without spin compare poorly.", "RPBE": -4.91, "PBEsol": -4.69}]}, {"quantity": "Br 3d5/2 binding energy from the Fermi level, in eV", "methods_and_checks": ["Plane-wave PAW DFT in VASP 6.6.1, as the difference of total energies with and without a core hole, corrected on a surface for the hole's periodic images. Each functional takes the same structure, which r²SCAN+rVV10 in our DFT code relaxed, mostly from a learned potential's proposal. Each element's binding energies are tied to one measured line, so the functionals' agreement on their size shows little, and it's their changes between members that test them. The runs have a frozen core, and on our test molecules r²SCAN's 2p shifts of Al, Si, P and S were on average 6 to 7% larger than all-electron PySCF's, by up to 0.6 eV, and some metals' were off by as large a share or more. A small shift whose initial- and final-state parts nearly cancel can be off by a larger one. A member with unlike atoms of an element gives the sort that its note names. Unless the quantity names an element, that atom can be of another element from one member to the next, as the one that binds comes first. Outside metals each face has its own zero, its vacuum level, so a change of binding energy between faces includes that of their potentials, and spectra wouldn't show it as it stands. Members can differ in their site and coverage, and their own records have the known errors."], "members": [{"member": "Ru(0001), with a quarter layer of O in hcp hollows (2×2)", "note": "3d5/2 of Br, bonded to 3 Ru of the surface; its sort is unchecked against measurements", "r²SCAN": 69.14, "RPBE": 69.25, "PBEsol": 69.27}, {"member": "bare Mo(110)", "note": "3d5/2 of Br in Br4Ti, bonded to Ti, and to 3 Mo of the surface; its sort is unchecked against measurements", "r²SCAN": 69.88, "RPBE": 69.91, "PBEsol": 69.9}, {"member": "bare W(110)", "note": "3d5/2 of Br, bonded to 3 W of the surface; its sort is unchecked against measurements", "r²SCAN": 69.93, "RPBE": 69.98, "PBEsol": 69.97}], "agreement": {"margin": 0.1, "all methods": {"on_each_member's_sign": {"agree": 3, "disagree": 0}, "on_each_pair's_order": {"agree": 2, "disagree": 0, "too_close_to_tell": 1}}, "RPBE against r²SCAN": {"on_each_member's_sign": {"agree": 3, "disagree": 0}, "on_each_pair's_order": {"agree": 2, "disagree": 0, "too_close_to_tell": 1}, "mean_difference": 0.0633, "mean_absolute_difference_as_percent_of_the_mean_size": 0.1, "mean_absolute_difference_in_changes_between_members_as_percent_of_their_mean_size": 10.1}, "PBEsol against r²SCAN": {"on_each_member's_sign": {"agree": 3, "disagree": 0}, "on_each_pair's_order": {"agree": 2, "disagree": 0, "too_close_to_tell": 1}, "mean_difference": 0.0633, "mean_absolute_difference_as_percent_of_the_mean_size": 0.1, "mean_absolute_difference_in_changes_between_members_as_percent_of_their_mean_size": 13.9}}}, {"quantity": "shift from free TiBr4's Br bonded to Ti, in eV", "methods_and_checks": ["Plane-wave PAW DFT in VASP 6.6.1, as the difference of total energies with and without a core hole, corrected on a surface for the hole's periodic images. Each functional takes the same structure, which r²SCAN+rVV10 in our DFT code relaxed, mostly from a learned potential's proposal. Each element's binding energies are tied to one measured line, so the functionals' agreement on their size shows little, and it's their changes between members that test them. The runs have a frozen core, and on our test molecules r²SCAN's 2p shifts of Al, Si, P and S were on average 6 to 7% larger than all-electron PySCF's, by up to 0.6 eV, and some metals' were off by as large a share or more. A small shift whose initial- and final-state parts nearly cancel can be off by a larger one. A member with unlike atoms of an element gives the sort that its note names. Unless the quantity names an element, that atom can be of another element from one member to the next, as the one that binds comes first. Outside metals each face has its own zero, its vacuum level, so a change of binding energy between faces includes that of their potentials, and spectra wouldn't show it as it stands. Members can differ in their site and coverage, and their own records have the known errors."], "members": [{"member": "Ru(0001), with a quarter layer of O in hcp hollows (2×2)", "note": "3d5/2 of Br, bonded to 3 Ru of the surface; counted from free TiBr4's Br bonded to Ti; its sort is unchecked against measurements", "r²SCAN": -1.7, "RPBE": -1.68, "PBEsol": -1.48}, {"member": "bare Mo(110)", "note": "3d5/2 of Br in Br4Ti, bonded to Ti, and to 3 Mo of the surface; counted from free TiBr4's Br bonded to Ti; its sort is unchecked against measurements", "r²SCAN": -1.53, "RPBE": -1.59, "PBEsol": -1.4}, {"member": "bare W(110)", "note": "3d5/2 of Br, bonded to 3 W of the surface; counted from free TiBr4's Br bonded to Ti; its sort is unchecked against measurements", "r²SCAN": -1.2, "RPBE": -1.28, "PBEsol": -1.16}], "agreement": {"margin": 0.1, "all methods": {"on_each_member's_sign": {"agree": 3, "disagree": 0}, "on_each_pair's_order": {"agree": 2, "disagree": 0, "too_close_to_tell": 1}}, "RPBE against r²SCAN": {"on_each_member's_sign": {"agree": 3, "disagree": 0}, "on_each_pair's_order": {"agree": 2, "disagree": 0, "too_close_to_tell": 1}, "mean_difference": -0.04, "mean_absolute_difference_as_percent_of_the_mean_size": 3.6, "mean_absolute_difference_in_changes_between_members_as_percent_of_their_mean_size": 20.0}, "PBEsol against r²SCAN": {"on_each_member's_sign": {"agree": 3, "disagree": 0}, "on_each_pair's_order": {"agree": 2, "disagree": 0, "too_close_to_tell": 1}, "mean_difference": 0.13, "mean_absolute_difference_as_percent_of_the_mean_size": 8.8, "mean_absolute_difference_in_changes_between_members_as_percent_of_their_mean_size": 36.0}}}, {"quantity": "shift from the substrate's own line, of a surface atom that the species has changed, in eV", "methods_and_checks": ["Plane-wave PAW DFT in VASP 6.6.1, as the difference of total energies with and without a core hole, corrected on a surface for the hole's periodic images. Each functional takes the same structure, which r²SCAN+rVV10 in our DFT code relaxed, mostly from a learned potential's proposal. Each element's binding energies are tied to one measured line, so the functionals' agreement on their size shows little, and it's their changes between members that test them. The runs have a frozen core, and on our test molecules r²SCAN's 2p shifts of Al, Si, P and S were on average 6 to 7% larger than all-electron PySCF's, by up to 0.6 eV, and some metals' were off by as large a share or more. A small shift whose initial- and final-state parts nearly cancel can be off by a larger one. A member with unlike atoms of an element gives the sort that its note names. Unless the quantity names an element, that atom can be of another element from one member to the next, as the one that binds comes first. Outside metals each face has its own zero, its vacuum level, so a change of binding energy between faces includes that of their potentials, and spectra wouldn't show it as it stands. Members can differ in their site and coverage, and their own records have the known errors."], "members": [{"member": "Ru(0001), with a quarter layer of O in hcp hollows (2×2)", "note": "3d5/2 of surface Ru bonded to 9 Ru, and to Br of the species; its sort is unchecked against measurements", "r²SCAN": -0.43, "RPBE": -0.4, "PBEsol": -0.37}, {"member": "bare Mo(110)", "note": "3d5/2 of surface Mo bonded to 10 Mo, and to Ti and Br of the species; its sort is unchecked against measurements", "r²SCAN": -0.24, "RPBE": -0.25, "PBEsol": -0.25}, {"member": "bare W(110)", "note": "4f7/2 of surface W bonded to 10 W, and to Ti and Br of the species; its sort is unchecked against measurements", "r²SCAN": -0.31, "RPBE": -0.28, "PBEsol": -0.27}], "agreement": {"margin": 0.1, "all methods": {"on_each_member's_sign": {"agree": 3, "disagree": 0}, "on_each_pair's_order": {"agree": 1, "disagree": 0, "too_close_to_tell": 2}}, "RPBE against r²SCAN": {"on_each_member's_sign": {"agree": 3, "disagree": 0}, "on_each_pair's_order": {"agree": 2, "disagree": 0, "too_close_to_tell": 1}, "mean_difference": 0.0167, "mean_absolute_difference_as_percent_of_the_mean_size": 7.1, "mean_absolute_difference_in_changes_between_members_as_percent_of_their_mean_size": 21.1}, "PBEsol against r²SCAN": {"on_each_member's_sign": {"agree": 3, "disagree": 0}, "on_each_pair's_order": {"agree": 1, "disagree": 0, "too_close_to_tell": 2}, "mean_difference": 0.03, "mean_absolute_difference_as_percent_of_the_mean_size": 11.2, "mean_absolute_difference_in_changes_between_members_as_percent_of_their_mean_size": 36.8}}}]}